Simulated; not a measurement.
{"property": "capture of carriers at a defect's level", "host": "monoclinic HfO₂", "formula": "HfO2", "space_group": "P2_1/c", "defect": "F on a site of O next to an interstitial N", "symbol": "F_O–N_i", "level": "(+2/+1)", "lies_on": "site 2 of O's 2 kinds (3 Hf at a mean 2.08 Å in the crystal)", "series": ["Capture at the levels of F_O–N_i in monoclinic HfO₂", "Capture at the (+2/+1) level of F_O in monoclinic HfO₂, alone and with a neighbouring defect", "Capture at the (+2/+1) level of N_i in monoclinic HfO₂, alone and with a neighbouring defect"], "method": "Every value is calculated by DFT, and not measured, in our plane-wave PAW DFT code. Each is under its method's name: the screened hybrid HSE06; DD-r²SCAN, which is r²SCAN with a share of 1/ε∞ = 0.22 of unscreened exact exchange; the middle-range hybrid HISS; or plain r²SCAN, whose gap is too narrow. The cell has 144 sites, on r²SCAN's lattice, with one mean-value k-point and smooth cutoffs centred on 510 eV (HSE06 and HISS) and 570 eV (DD-r²SCAN and r²SCAN). Each charge's start came from a search of many sites, shapes and spins in r²SCAN and HSE06, on an earlier build. HSE06 relaxed those starts. To find two states that a downhill path joins, one charge's structure is then given the other charge and relaxed. Each method relaxed both states at those spins, and followed each along the line through the minima, with closed shells kept unpolarised. Lower electronic states were searched for at both minima's structures, and not at the other points. The points take a looser SCF tolerance than the default, which moved a test's energy by under 0.2 meV. Where the carrier leaves its orbital on the defect, the difference of the two curves is extended as a straight line. Levels have Kumagai and Oba's correction (Phys. Rev. B 89, 195205), and count from that method's own band edges. The ions beyond the cell are added, as a second vibration that a point charge displaces, to the relaxation energies, Huang–Rhys factors, light, barriers and cross-sections. Cross-sections follow Alkauskas, Yan and Van de Walle (Phys. Rev. B 90, 075202), on each method's anharmonic curves. All take HSE06's electron–phonon coupling with the bands within 26 meV of the edge, uncorrected for the cell's charge, and a point charge's Sommerfeld factor at HSE06's harmonic mean mass. That analysis is by our own code. There is no spin–orbit coupling, dispersion term, vibrational entropy or narrowing of the gap by vibrations.", "lab_check": {"result": "This kind missed most of the marks that were set before it was compared with measurements. Only its levels passed. The figures are HSE06's, mostly for Si, Ge and GaN, and no gate oxide or silicon nitride was checked.", "levels": "Passed in HSE06 and DD-r²SCAN, and missed in the other two. 55 of 57 were found, and missed by 0.13 eV on average (10% of the gap), and by up to 0.67. DD-r²SCAN's missed by 0.13, HISS's by 0.18 and r²SCAN's by 0.28. Differences within a host missed by 0.14 eV, which is 90% of their mean size, though those over 0.2 eV had the right sign in 93% of pairs. The only three in oxides (Ga₂O₃ and ZnO) were all about 0.4 eV too shallow (34 to 71% of their depth). HSE06's gaps of GaN and AlN are 8% too narrow, and the other hybrids' 5 to 16% too wide. Oxides' gaps may be further off.", "relaxation_energies": "Missed. 20 were too large by 0.17 eV on average (53% of the measured mean), as an offset and not a factor, and the other hybrids' were larger still. In GaN about 0.07 eV of that comes from how the measured ones are defined. Changes within a host were good to 28%, and those over 0.1 eV had the right sign in 96% of pairs. Ten phonon energies were 37% too low, largely as they leave out the ions beyond the cell.", "light": "Missed. All 16 energies were too low, by 0.45 eV on average (17%; DD-r²SCAN's missed by 12% and HISS's by 11%) and by up to 1.3 in ZnO, though changes over 0.2 eV within a host all had the right sign. Ten widths in GaN were within 11% on average, but their order was unreliable.", "cross_sections": "Missed badly. 30 of 44 got a value. The 16 that release under three times their relaxation energy were off by a median factor of 10, and by up to 10⁵. The other 14 were off by a median factor of about 6,000, and by up to 10¹⁰ or more, nearly all too low, as were all 7 at attractive centres.", "barriers": "Missed. The cross-sections' own had a value for only 11, which missed by 0.02 eV on average, or as much as their size. Of the 16 classical barriers on the curves, 8 were under 0.1 eV, and the rest were 0.12 to 2.3 eV. So a high barrier or a small cross-section here doesn't show that the real capture is slow."}, "known_error": "A random sample, of 69 levels of 25 defects, was repeated in HSE06 in a cell about twice as large, at one k-point. In gaps over 2 eV the levels moved by 0.3% of the gap on average, the relaxation energies by 1.5% of their mean and the barriers by 5% of theirs. In narrower gaps those were 1.3%, 7% and 27%, the last mostly in a few cases. Cross-sections typically moved under twofold, but at worst by over 10⁵ (in Ge). By the later, fuller set of those repeats, about one in nine distances between the minima, and one in seven Huang–Rhys factors, moved by 10% or more. Searching 26 crossings in all coordinates changed their barriers by about 20% of their mean, and lowered 5 by over 0.1 eV. In a small cell, VASP's HSE06 repeated 172 sums of the two relaxation energies to 0.3% of their mean in the wider gaps, and to 0.5% in the narrower. In one more it ended in another electronic state, and was 55% higher. A barrier that rests on an extended curve is rough. Searching 61 defects again, with three times the random moves, found a lower state at 7 of their 183 stable charges (4%).", "definitions": "Q is the mass-weighted distance along the straight line from the higher charge's minimum (x = 0) to the lower's (x = 1). A charge's relaxation energy is its energy at the other's structure above its own minimum. Its phonon energy is from the cell's curvature along Q about that minimum, and its Huang–Rhys factor counts the phonons in its relaxation. A barrier on the curves is the least classical energy at which the two states meet, with the carrier at its band's edge. Tunnelling or a crossing off the line can make a real activation energy far lower, and a repulsive centre's field adds to it. Marcus's is (released − λ)²/4λ, for the mean relaxation energy λ, where the two are within twofold. A capture is inverted if it releases more than the final charge's relaxation energy. Light's energies are vertical ones, between the level and that band's edge. They're given where they lie in the gap and both charges keep the carrier on the defect, and don't show that it glows. A width is at half height, for a Gaussian. It takes one vibration along the line for all those in the cell, and so is narrower than they would give wherever soft and stiff ones both take part. A cross-section is for direct capture by many phonons alone, into one final structure, and is the coefficient over √(3kT/m), with the density-of-states mass. It leaves out capture through excited or hydrogen-like states, other vibrations, Auger capture and light, so a real one can be far larger. The carrier is taken to be in its band, though many oxides trap holes by themselves. A host's atom between the sites, with an empty site beside it, has sometimes just swung aside by about 1 Å, with its bonds whole. A small v is a vacancy.", "notes_with_values_in_HSE06_unless_they_name_another_method": ["In this host HSE06 traps a hole with no defect, about 0.11 eV from its band's edge. So a defect binds one only by as much as its level is deeper than that.", "Some of these results are doubtful; see the notes after them."], "band_gap_eV": {"HSE06": 5.72, "DD-r²SCAN": 6.58, "HISS": 6.58, "r²SCAN": 4.59}, "level_above_valence_band_eV": {"HSE06": 2.22, "DD-r²SCAN": 2.47, "HISS": 2.73, "r²SCAN": 1.3}, "distance_between_the_minima_u½Å": {"HSE06": 6.95, "DD-r²SCAN": 6.85, "HISS": 6.91, "r²SCAN": 6.87}, "longest_move_of_an_atom_Å": {"HSE06": 0.87, "DD-r²SCAN": 0.85, "HISS": 0.85, "r²SCAN": 0.87}, "part_of_each_relaxation_energy_from_ions_beyond_the_cell_eV": 0.28, "states": [{"charge": 2, "net_spin_μB": 0, "structure_in_HSE06": "One N lies between the sites, with 2 O at 1.43 to 1.48 Å and 3 Hf at 2.29 to 2.69 Å. One F lies on a 3-fold site of O, with 3 Hf at 2.15 to 2.28 Å, 1 N at 2.46 Å and 4 O at 2.49 to 2.62 Å. Those two atoms are 2.46 Å apart.", "relaxation_energy_eV": {"HSE06": 2.16, "DD-r²SCAN": 2.2, "HISS": 2.47, "r²SCAN": 1.69}, "phonon_energy_meV": {"HSE06": 46, "DD-r²SCAN": 46, "HISS": 50, "r²SCAN": 42}, "Huang_Rhys_factor": {"HSE06": 44.0, "DD-r²SCAN": 45.0, "HISS": 47.0, "r²SCAN": 37.0}}, {"charge": 1, "net_spin_μB": 1, "structure_in_HSE06": "One N lies 0.89 Å from a 3-fold site of O, with 1 O at 1.38 Å and 4 Hf at 2.20 to 2.92 Å. One F lies 0.30 Å from a 3-fold site of O, with 3 Hf at 2.15 to 2.26 Å, 5 O at 2.45 to 2.72 Å and 1 N at 2.54 Å. Those two atoms are 2.54 Å apart.", "relaxation_is_a_rough_one_from_an_extended_curve_in": "HSE06, DD-r²SCAN, HISS and r²SCAN", "relaxation_energy_eV": {"HSE06": 4.79, "DD-r²SCAN": 5.1, "HISS": 5.43, "r²SCAN": 4.41}, "phonon_energy_meV": {"HSE06": 32, "DD-r²SCAN": 32, "HISS": 33, "r²SCAN": 30}, "Huang_Rhys_factor": {"HSE06": 150.0, "DD-r²SCAN": 150.0, "HISS": 160.0, "r²SCAN": 140.0}}], "electron_capture": {"reaction": "F_O–N_i(+2) + e⁻ → F_O–N_i(+1)", "centre": "attractive", "energy_released_eV": {"HSE06": 3.5, "DD-r²SCAN": 4.11, "HISS": 3.84, "r²SCAN": 3.28}, "barrier_rests_on_an_extended_curve_in": "HSE06, DD-r²SCAN, HISS and r²SCAN", "barrier_on_the_curves_eV": {"DD-r²SCAN": 0.09}, "absorbed_light_that_frees_the_carrier_eV": {"HSE06": 5.66, "DD-r²SCAN": 6.31, "HISS": 6.31}, "doubts_on_the_cross_section": "The coupling along the line is very weak, as it is where symmetry forbids it, so other vibrations, or a band just past the edge, may carry the capture. An attractive centre often captures much faster through its hydrogen-like states.", "direct_multiphonon_cross_section_at_300_K_cm²": {"HSE06": 1.1e-17, "DD-r²SCAN": 1.8e-16, "HISS": 2.2e-18, "r²SCAN": 3.7e-17}, "its_range_among_the_hybrids_in_decades": 1.9, "in_HSE06": {"coupling_eV_per_u½Å": 0.0015, "coupling_taken_at": "F_O–N_i(+1)", "Sommerfeld_factor_at_300_K": 21.0, "coefficient_at_300_K_cm³_per_s": 1e-10, "cross_section_cm²": {"150 K": 1.5e-18, "450 K": 3.2e-17}, "its_activation_energy_near_300_K_eV": 0.08}}, "hole_capture": {"reaction": "F_O–N_i(+1) + h⁺ → F_O–N_i(+2)", "centre": "repulsive", "energy_released_eV": {"HSE06": 2.22, "DD-r²SCAN": 2.47, "HISS": 2.73, "r²SCAN": 1.3}, "barrier_on_the_curves_eV": {"HSE06": 0.0, "DD-r²SCAN": 0.03, "HISS": 0.03, "r²SCAN": 0.08}, "emitted_light_eV": {"HSE06": 0.06, "DD-r²SCAN": 0.27, "HISS": 0.26}, "no_cross_section": "No usable electron–phonon coupling was obtained."}, "agreement_between_methods": {"the_level_lies": {"in the gap's lower half": "HSE06, DD-r²SCAN, HISS and r²SCAN"}, "the_lower_barrier_on_the_curves_is": {"the hole's": "HSE06, DD-r²SCAN, HISS and r²SCAN"}, "the_electron's_capture_is": {"not inverted": "HSE06, DD-r²SCAN, HISS and r²SCAN"}, "the_hole's_capture_is": {"inverted": "HSE06, DD-r²SCAN and HISS", "not inverted": "r²SCAN"}, "range_of_λ_among_the_hybrids_as_percent_of_its_mean": 13}, "atoms_in_HSE06": {"orbital_that_takes_the_carrier": "By Löwdin's projections at x = 0.5 and one k-point, which can make like atoms differ, it has 55% on N1 (mostly p), 21% on O1 (mostly p) and 9% on O2 (mostly p), and 1% on the half of the atoms that is furthest from the defect.", "bonds_and_near_distances_that_change_most_Å_from_+2_to_+1": ["O1–N1 1.428 → 2.512", "Hf7–N1 3.593 → 2.778", "Hf4–N1 2.352 → 2.918", "Hf5–N1 2.694 → 2.267", "O1–Hf5 2.315 → 2.146", "Hf4–O1 2.191 → 2.049"], "columns": "atom | place at x = 0, in Å from the defect's middle | move to x = 1, in Å | moments at x = 0 and 1, in μB | Bader charges likewise", "nearest_atoms": ["N1 | -0.31 1.13 0.37 | -0.22 0.05 -0.84 | 0.00 0.63 | -0.18 -0.53", "F1 | 0.31 -1.13 -0.37 | 0.06 -0.06 0.03 | 0.00 0.00 | -0.81 -0.81", "O1 | -0.47 2.27 1.20 | -0.34 0.38 0.34 | 0.00 0.05 | -0.95 -1.34", "O2 | -0.34 1.65 -1.01 | 0.30 0.40 -0.41 | 0.00 0.19 | -0.98 -0.87", "Hf1 | -1.60 -2.11 -0.51 | 0.02 0.02 0.00 | 0.00 0.00 | 2.79 2.78", "Hf2 | 1.53 0.65 -0.91 | 0.01 -0.02 -0.07 | 0.00 0.02 | 2.76 2.74", "Hf3 | 1.01 -1.65 1.74 | 0.01 0.00 0.00 | 0.00 0.00 | 2.79 2.78", "Hf4 | -1.91 0.88 2.07 | 0.03 0.12 0.03 | 0.00 0.00 | 2.76 2.78", "O3 | -0.23 -0.22 2.46 | 0.07 0.14 -0.13 | 0.00 0.00 | -1.34 -1.36", "O4 | 2.46 -0.46 0.70 | 0.01 0.00 -0.01 | 0.00 0.00 | -1.40 -1.41", "O5 | -0.74 -2.67 1.34 | 0.00 0.02 0.03 | 0.00 0.00 | -1.36 -1.36", "O6 | -0.32 -3.53 -1.21 | -0.01 -0.02 0.01 | 0.00 0.00 | -1.35 -1.35", "O7 | 0.66 -0.05 -2.73 | -0.02 -0.04 -0.01 | 0.00 0.01 | -1.36 -1.36", "O8 | 2.18 2.11 0.46 | -0.09 -0.04 0.01 | 0.00 0.00 | -1.39 -1.40", "Hf5 | -1.57 3.33 -0.53 | 0.04 -0.12 0.13 | 0.00 0.01 | 2.77 2.74", "Hf6 | 1.13 3.65 1.67 | -0.14 -0.03 0.04 | 0.00 0.00 | 2.76 2.77", "Hf7 | -1.08 0.95 -3.14 | 0.01 0.03 -0.06 | 0.00 0.02 | 2.77 2.77"]}, "curves_in_HSE06": {"columns": "x | Q in u½Å | the cell's energy in eV above its own minimum, of F_O–N_i(+2) | of F_O–N_i(+1). Brackets mark a point that the curve leaves out, as one charge's electrons are changing their state there or before it, and a dash one that wasn't obtained.", "points": ["-0.36 | -2.51 | 2.627 | (5.913)", "-0.28 | -1.95 | 1.431 | (4.716)", "-0.20 | -1.37 | 0.627 | (3.910)", "-0.13 | -0.93 | 0.259 | (3.540)", "0.00 | 0.00 | 0.000 | (3.269)", "0.12 | 0.87 | 0.141 | (3.294)", "0.25 | 1.74 | 0.434 | 2.741", "0.38 | 2.61 | 0.741 | 1.961", "0.50 | 3.48 | 1.001 | 1.291", "0.62 | 4.34 | 1.212 | 0.750", "0.75 | 5.21 | 1.402 | 0.344", "0.88 | 6.08 | 1.612 | 0.088", "1.00 | 6.95 | 1.875 | 0.000", "1.16 | 8.05 | 2.331 | 0.148", "1.32 | 9.15 | 2.974 | 0.608", "1.48 | 10.27 | 3.873 | 1.407", "1.64 | 11.43 | (5.116) | 2.601"]}, "host_crystal": {"primitive_cell_Å": ["5.1136 0.0000 -0.0068", "0.0000 5.1816 0.0000", "-0.8647 0.0000 5.2237"], "supercell_matrix": [[-1, 2, -1], [1, 2, 1], [2, -1, -1]], "nearest_image_Å": 12.4, "means_over_directions_in_r²SCAN": {"optical_permittivity": 4.55, "static_permittivity": 17.6, "mean_longitudinal_optical_phonon_meV": 83}, "masses_of_one_band_and_valley_in_HSE06": {"electron": {"density_of_states": 1.6, "harmonic_mean": 1.3}, "hole": {"density_of_states": 3.1, "harmonic_mean": 2.7}}}, "notes_on_the_results": {"notes_with_values_in_HSE06_unless_they_name_another_method": ["At the other charge's structure F_O–N_i(+2) has a lower electronic state than the one whose values are given: by 0.06 eV in HSE06 (net spin 0 μB), 0.13 eV in DD-r²SCAN (net spin 0 μB), 0.11 eV in HISS (net spin 0 μB) and 0.07 eV in r²SCAN (net spin 0 μB).", "In the search for starts this pair at +2 lay above its separated parts at every Fermi level, so there it isn't bound, and would last only while they can't move.", "When the lowest F_O–N_i(+2) was given an electron, a carrier stayed spread over the cell as it relaxed.", "In HSE06, DD-r²SCAN, HISS and r²SCAN an atom moves by over 0.6 Å, so one straight vibration describes the change only roughly."]}, "run_times": ["HSE06 relaxation and search for lower electronic states in our DFT code, 4 runs (145 atoms): 30 to 48 s each on one H100.", "HSE06 in our DFT code: both charges' relaxations, the points of both curves, and the searches for lower electronic states (145 atoms): 349 s on one H100.", "HSE06 relaxation of the perfect supercell, and band edges in the primitive cell, in our DFT code (144 atoms): 19 s on one H200.", "HSE06 electron–phonon couplings with the band edges in our DFT code (145 atoms): 115 s on one H100.", "DD-r²SCAN in our DFT code: both charges' relaxations, the points of both curves, and the searches for lower electronic states (145 atoms): 536 s on one H100.", "DD-r²SCAN relaxation of the perfect supercell, and band edges in the primitive cell, in our DFT code (144 atoms): 26 s on one H200.", "HISS in our DFT code: both charges' relaxations, the points of both curves, and the searches for lower electronic states (145 atoms): 467 s on one H100.", "HISS relaxation of the perfect supercell, and band edges in the primitive cell, in our DFT code (144 atoms): 49 s on one H200.", "r²SCAN in our DFT code: both charges' relaxations, the points of both curves, and the searches for lower electronic states (145 atoms): 1,696 s on 32 vCPUs (Intel Xeon 6975P-C).", "r²SCAN relaxation of the perfect supercell, and band edges in the primitive cell, in our DFT code (144 atoms): 21 s on 32 vCPUs (AMD EPYC)."]}